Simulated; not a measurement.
{"formula": "ZnMnGe2O6", "space_group": "C2/c", "property": "band gap and magnetic moments under pressure", "method": {"name": "r²SCAN+U (U = 1.7 eV on Mn), from cells of slightly less and more volume with the shape and atoms relaxed, at 0 K", "program": "dft", "known_error": "In our tests of r²SCAN on nine mostly stiff crystals without moments, the gap's dE/d ln V was on average 1.0 eV from the measured one and its dE/dP 7 meV per GPa, though a soft crystal's error per GPa can be many times that, and those tests say nothing of a magnet's slopes."}, "notes": ["The remaining notes are on the crystal's structure and ground state.", "In our tests on oxides of divalent Mn or Ni, the gap in r²SCAN with a U was mostly too narrow, by up to 1.8 eV.", "r²SCAN+U can choose the wrong magnetic order, or give one to a crystal that really has none."], "caution": "Some of these results are doubtful; see the notes after them.", "values": {"gap_slope_with_pressure_meV_per_GPa": null, "gap_slope_with_log_volume_eV": null, "least_direct_gap_slope_with_log_volume_eV": null, "log_moment_slope_with_log_volume": 0.02, "hydrostatic_bulk_modulus_GPa": 70.7}, "structure": {"cell": {"a": 10.026, "b": 9.486, "c": 5.496, "beta": 109.52}, "sites": [["Zn", "4e", 0, 0.2334, 0.25], ["Mn", "4e", 0, 0.8974, 0.25], ["Ge", "8f", 0.1943, 0.4143, 0.7291], ["O", "8f", 0.1166, 0.2552, 0.6026], ["O", "8f", 0.1202, 0.0834, 0.1521], ["O", "8f", 0.136, 0.4526, 0.992]], "relaxed_in": "r²SCAN+U (U = 1.7 eV on Mn)", "starting_structure": "a calculated one from the Materials Project"}, "ground_state": {"method": "r²SCAN+U", "program": "dft", "energy_above_hull_meV_per_atom": 21, "band_gap_eV": 1.69, "magnetic_order": "antiferromagnetic"}, "notes_on_the_results": {"notes": ["With 2% less and more volume (steps of 0.02 in ln V), and the shape and atoms relaxed, in the same magnetic order, the pressure changes by +1.32 and −1.51 GPa, which is a bulk modulus of 70.7 GPa. Each 1% of volume changes a by 0.31%, b by 0.49% and c by 0.47%, and the angles too.", "The r²SCAN+U gap changes by −78 meV when squeezed and by +62 meV when stretched. Those make no single slope. The squeezed side alone gives a dE/d ln V of 3.90 eV and the stretched side 3.10, and neither counts as a result.", "The least direct gap changes by −75 meV when squeezed and by +59 meV when stretched. Those make no single slope. The squeezed side alone gives a dE/d ln V of 3.73 eV and the stretched side 2.96, and neither counts as a result.", "The integral of the spin density's size, which is 0.50 μB per atom, changes by −0.05% when squeezed and by +0.05% when stretched, so d ln m/d ln V is 0.02."]}, "run_times": {"this_property": ["r²SCAN+U relaxation in a fixed cell, 9 runs (40 atoms, 84 k-points, spin-polarised): from 63 s (4 steps) to 95 s (6 steps) on 16 vCPUs, summing to 12 min.", "r²SCAN+U single point with band energies, 3 runs (40 atoms, 84 k-points, bands at 73 k-points, spin-polarised): 61 to 79 s each on 16 vCPUs (AMD EPYC), summing to 3.5 min.", "Together these used 4.1 vCPU-hours."]}}